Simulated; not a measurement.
{"formula": "ZnAl2S4", "space_group": "Fd-3m", "property": "spin–orbit splittings at the band edges", "method": {"name": "r²SCAN with spin–orbit coupling", "program": "dft", "known_error": "In our tests on 11 semiconductors with no atom heavier than tellurium, r²SCAN's split-off energies were typically 5% under the measured ones (in Carrier and Wei, arXiv:cond-mat/0403409), while its gaps are usually too narrow, and its spin splittings have had only one test against measurement (Sakano et al., arXiv:1205.3005)."}, "notes": ["The bands, and so the gap, were made self-consistent with spin–orbit coupling, with no atom moved.", "The crystal has an inversion, which with time reversal keeps every level twofold, so no band's spins are split.", "The remaining notes are on the crystal's structure and ground state.", "The gap in r²SCAN is typically 20 to 30% too narrow, by our tests."], "values": {"r²SCAN_gap_without_the_coupling_eV": 2.92, "r²SCAN_gap_with_the_coupling_eV": 2.9, "valence_top_at": "Γ", "conduction_bottom_at": "Γ", "valence_spin_splitting_meV": 0, "valence_spin_splitting_coefficient_α_eV_Å": 0, "conduction_spin_splitting_meV": 0, "conduction_spin_splitting_coefficient_α_eV_Å": 0}, "measured": ["Measured: band gap 3.5 eV (single crystal, 300 K, optical absorption edge).", "Measured: band gap 3.42 eV (spinel)."], "structure": {"origin_choice": 2, "cell": {"a": 10.016}, "sites": [["Zn", "8a", 0.125, 0.125, 0.125], ["Al", "16d", 0.5, 0.5, 0.5], ["S", "32e", 0.2593, 0.2593, 0.2593]], "relaxed_in": "r²SCAN", "starting_structure": "a measured one from the Crystallography Open Database"}, "ground_state": {"method": "r²SCAN", "program": "dft", "energy_above_hull_meV_per_atom": 0, "magnetic_order": "none"}, "notes_on_the_results": {"notes": ["Without the coupling, the conduction edge at Γ is a threefold level. With it, the second pair of levels there lies 16 meV higher than the first, and the third 16 meV higher. The closest fit to one threefold level has a split-off energy of 16 meV. That doesn't count as a value, since without the coupling another level lies only 169 meV beyond it, and may be among those pairs.", "Without the coupling, the valence edge isn't a threefold level that lies clear of the other bands, so it gets no split-off energy."]}, "run_times": {"this_property": ["r²SCAN+SOC single point with band energies (14 atoms, 4×4×4 k-mesh, with a search for the band edges): 28 s on 16 vCPUs (AMD EPYC)."]}}